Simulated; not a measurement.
{"material": "Pm-3n W(111) on Fm-3m Pt(111)", "family": "joints between two conductors", "design": {"substrate": "Pt", "film": "W Pm-3n", "fit": 1}, "method": "One abrupt interface between two stoichiometric slabs in vacuum, at 0 K, with the film strained to the substrate. Indices are on the axes of each space group's standard setting. Each crystal was relaxed beforehand in r²SCAN+rVV10 in VASP. The learned potential PET-MAD ranked its faces and endings, and with D3 chose the arrangement, and but for magnetic metals and some other magnets set the film's thinning and inner displacements and each slab's far face, which DFT holds as they are. r²SCAN+rVV10 in our DFT code (PAW, 480 eV, dipole correction) relaxed up to 6 Å on each side of the interface, and the same atoms of each slab alone, for up to three pairs of endings. The values are those of the pair with the highest work of separation less the cost of its two cuts, which is the potential's less what the bare slabs gain in DFT.", "check_against_measurements": {"summary": "The works were compared with published values for 30 pairs. The 6 pairs of solid elements, whose values rest on estimated surface energies, were 0.27 J/m² off (root mean square), but the 24 of a metal on a carbide, nitride or boride, mostly measured as liquid drops and then raised by 28% (the median by which the solid metals' calculated surface energies exceed their liquids' measured surface tensions), were 1.3 J/m² too high on average, and their differences hardly beat predicting none (1.15 against 1.26 J/m²). The work functions of 41 faces, nearly all of elements, were 0.31 eV off, and 0.11 eV too low on average. Works between other compounds, and the distance, are unchecked. About a fifth of the library was added after this comparison: most of its magnets, ordered alloys and semimetals, every crystal of over 24 atoms, and those with Pr, Nd or a noble gas.", "properties": {"work of separation": {"bar": "missed, with an error in a change of 1.18 J/m², against a bar of 0.45 and 1.44 for predicting no change", "least_change_taken_as_resolved": "1.45 J/m²"}, "contact potential": {"bar": "missed, with an error in a change of 0.41 eV, against a bar of 0.30 and 0.82 for predicting no change", "least_change_taken_as_resolved": "0.45 eV"}}}, "warnings": ["Nothing tests how far the two crystals would react in time, or whether this interface could be grown. Other faces, endings or oxygen contents can give very different values."], "caution": "Some of these results are doubtful; see the notes after them.", "substrate": {"formula": "Pt", "space_group": "Fm-3m", "lattice_lengths_A": [3.935, 3.935, 3.935], "face": "(111)", "cells_in_the_ending": 1, "outer_planes_before_relaxing": "Pt, Pt at 2.3 Å", "bare_work_function_eV": 5.86}, "film": {"formula": "W", "space_group": "Pm-3n", "lattice_lengths_A": [5.037, 5.037, 5.037], "face": "(111)", "cells_in_the_ending": 1, "outer_planes_before_relaxing": "W₃, W at 0.7 Å, W₃ at 1.5 Å, W at 2.2 Å", "note": "The lattice lengths are the unstrained crystal's, and the bare levels the strained film's.", "bare_work_function_eV": 4.42}, "fit": "1 cell of W(111) on 7 of Pt(111), with [1-10] along [2-31], in 46.9 Å² and 74 atoms; the film is strained by +3.4% and +3.4% in the plane and −2.9% along its normal", "values": {"work_of_separation_J_per_m2": 6.01, "shortest_distance_across_A": 2.55, "contact_potential_eV": -1.44}, "standard_errors": {"work_of_separation_J_per_m2": 0.01, "contact_potential_eV": 0.09}, "definitions": {"work_of_separation_J_per_m2": "The energy to part the interface into two relaxed slabs, with the film still strained.", "shortest_distance_across_A": "The shortest distance between an atom of the substrate and one of the film.", "contact_potential_eV": "The film's work function less the substrate's, on the bare faces that join.", "standard_errors": "Rough allowances for tied endings, a field in a slab, charge in r²SCAN's bands or a semimetal's gap on the k-mesh. They aren't statistical, and leave out the method's own error."}, "search": ["the learned potential PET-MAD, with D3's dispersion, relaxed 64 placings of 2 pairs of endings, and has a work of separation of 6.07 J/m² for this one", "W ends, before relaxing and in one cell of its face, in W₃, W at 0.7 Å, W₃ at 1.5 Å, W at 2.2 Å"], "other_endings": ["in the same DFT with W ending in W, W₃ at 0.7 Å, W at 1.5 Å, W₃ at 2.2 Å, which ranks 0.02 J/m² behind: contact potential −1.63 eV and work of separation 6.00 J/m², with a bare work function of 4.23 eV for W and W–Pt nearest across (its joined cell's furthest atom, of Pt, moved 1.30 Å; less sure, for a rearranged joined cell)", "another pair of endings ties with the first, in this ranking or in the potential's alone, so its values could have come first"], "bonding": "shortest distance across 2.55 Å (W–Pt, the film's atom first); contacts within 1.17 times their covalent radii and 0.7 Å of both atoms' shortest: W–Pt 38.3 per nm² at 2.55–3.11 Å", "structure": {"cell_A": [[-1.391, 7.23, 0.0], [-5.566, -4.82, 0.0], [0.0, 0.0, 38.4]], "symbols": "Pt Pt Pt Pt Pt Pt Pt Pt Pt Pt Pt Pt Pt Pt Pt Pt Pt Pt Pt Pt Pt Pt Pt Pt Pt Pt Pt Pt Pt Pt Pt Pt Pt Pt Pt Pt Pt Pt Pt Pt Pt Pt W W W W W W W W W W W W W W W W W W W W W W W W W W W W W W W W", "substrate_atoms": 42, "positions_from_the_learned_potential_A": [[-2.78, -1.6, 7.45], [-4.17, -0.8, 9.75], [-2.78, 4.82, 12.0], [-2.77, -1.61, 14.24], [-4.19, -0.8, 16.57], [-4.12, -2.35, 18.83], [-4.17, 0.81, 7.45], [-5.56, 1.61, 9.75], [-2.78, 0.0, 12.0], [-4.17, 0.8, 14.26], [-5.54, 1.58, 16.57], [-5.55, 0.01, 20.04], [-1.39, 0.81, 7.45], [-2.78, 1.61, 9.75], [-0.0, -0.0, 12.0], [-1.39, 0.8, 14.25], [-2.78, 1.59, 16.54], [-2.82, -0.03, 18.85], [-2.78, 3.22, 7.45], [-4.17, 4.02, 9.75], [-1.39, 2.41, 12.0], [-2.78, 3.2, 14.24], [-4.16, 4.01, 16.49], [-4.24, 2.41, 18.83], [-5.56, 3.22, 7.45], [-5.56, -3.21, 9.75], [-4.17, 2.41, 12.0], [-5.57, 3.22, 14.24], [-5.56, -3.2, 16.53], [-6.89, 2.39, 18.84], [-5.56, -1.6, 7.45], [-1.39, 4.02, 9.75], [-4.17, -2.41, 12.0], [-5.56, -1.6, 14.26], [-1.35, 4.04, 16.58], [-1.38, 2.48, 18.85], [-1.39, 5.63, 7.45], [-1.39, -0.8, 9.75], [-5.57, -0.0, 12.0], [-1.38, 5.62, 14.26], [-1.37, -0.8, 16.53], [-2.73, 4.76, 18.83], [-1.37, 0.8, 30.95], [-3.93, -0.77, 30.29], [-1.45, 3.78, 30.3], [-5.69, 1.8, 30.28], [-4.14, 4.02, 29.78], [-3.08, 1.33, 29.14], [-5.62, -2.81, 29.13], [-2.37, 6.28, 29.14], [-5.55, -0.01, 28.38], [-2.46, 3.41, 27.69], [-5.52, 2.85, 27.69], [-3.08, -1.45, 27.69], [-1.37, 0.8, 26.98], [-1.7, 5.41, 26.28], [-4.17, 1.19, 26.28], [-5.2, -1.79, 26.28], [-4.15, 4.01, 25.56], [-6.6, 2.6, 24.86], [-2.76, -0.39, 24.86], [-1.71, 2.6, 24.86], [-5.55, -0.0, 24.08], [-4.43, -2.62, 23.44], [-2.8, 5.15, 23.44], [-3.84, 2.26, 23.44], [-1.37, 0.8, 22.87], [-3.81, -0.59, 22.01], [-1.36, 3.6, 22.01], [-5.91, 1.8, 22.01], [-4.15, 4.02, 21.12], [-2.94, 1.6, 20.88], [-5.46, -3.07, 20.88], [-1.28, -0.96, 20.88]], "relaxed_positions_A": [[-2.78, -1.6, 7.45], [-4.17, -0.8, 9.75], [-2.78, 4.82, 12.0], [-2.78, -1.6, 14.25], [-4.19, -0.79, 16.56], [-4.12, -2.34, 18.82], [-4.17, 0.81, 7.45], [-5.56, 1.61, 9.75], [-2.78, 0.0, 12.0], [-4.17, 0.8, 14.26], [-5.55, 1.57, 16.56], [-5.56, -0.0, 20.07], [-1.39, 0.81, 7.45], [-2.78, 1.61, 9.75], [0.0, 0.0, 12.0], [-1.39, 0.8, 14.25], [-2.78, 1.6, 16.51], [-2.8, -0.03, 18.81], [-2.78, 3.22, 7.45], [-4.17, 4.02, 9.75], [-1.39, 2.41, 12.0], [-2.78, 3.21, 14.25], [-4.16, 4.01, 16.51], [-4.25, 2.4, 18.83], [-5.56, 3.22, 7.45], [-5.56, -3.21, 9.75], [-4.17, 2.41, 12.0], [-5.56, 3.21, 14.25], [-5.55, -3.21, 16.51], [-6.91, 2.39, 18.81], [-5.56, -1.6, 7.45], [-1.39, 4.02, 9.75], [-4.17, -2.41, 12.0], [-5.56, -1.6, 14.26], [-1.35, 4.03, 16.56], [-1.39, 2.44, 18.81], [-1.39, 5.63, 7.45], [-1.39, -0.8, 9.75], [-5.57, 0.0, 12.0], [-1.38, 5.62, 14.26], [-1.37, -0.81, 16.51], [-2.73, 4.74, 18.82], [-1.38, 0.8, 30.95], [-3.93, -0.77, 30.29], [-1.45, 3.78, 30.3], [-5.7, 1.8, 30.28], [-4.15, 4.02, 29.79], [-3.09, 1.33, 29.14], [-5.63, -2.81, 29.13], [-2.37, 6.28, 29.14], [-5.55, -0.0, 28.38], [-2.47, 3.41, 27.69], [-5.53, 2.85, 27.69], [-3.09, -1.45, 27.69], [-1.37, 0.8, 26.98], [-1.7, 5.41, 26.28], [-4.18, 1.19, 26.28], [-5.2, -1.79, 26.28], [-4.16, 4.01, 25.58], [-6.59, 2.6, 24.87], [-2.78, -0.4, 24.87], [-1.72, 2.62, 24.87], [-5.55, -0.0, 24.11], [-4.45, -2.62, 23.46], [-2.8, 5.17, 23.46], [-3.83, 2.25, 23.46], [-1.37, 0.8, 22.86], [-3.8, -0.61, 22.04], [-1.39, 3.61, 22.04], [-5.89, 1.82, 22.05], [-4.16, 4.01, 21.1], [-2.97, 1.55, 20.86], [-5.5, -3.01, 20.86], [-1.22, -0.96, 20.85]], "largest_force_eV_per_A": 0.026}, "notes_on_the_results": {"warnings": ["The joined cell has rearranged, moving an atom of Pt in Pt by 1.3 Å, and another search could end elsewhere."]}, "run_times": ["structure search with the learned potential PET-MAD and D3 (74 atoms): 173 s on 16 vCPUs (AMD EPYC).", "r²SCAN+rVV10 relaxation of a slab in our DFT code, 5 runs (32 to 74 atoms): 45 to 465 s each on 16 vCPUs (AMD EPYC, Intel Xeon).", "r²SCAN+rVV10 single point of a slab in our DFT code, 5 runs (32 to 74 atoms): 29 to 236 s each on 16 vCPUs (AMD EPYC)."]}